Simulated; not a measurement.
{"formula": "RhPb", "space_group": "P6/mmm", "property": "relaxed structure and ground state", "method": {"name": "HSEsol", "program": "dft", "in_general": "The crystal is relaxed with density functional theory in a plane-wave PAW code, using HSEsol, a hybrid of PBEsol with a quarter of exact exchange at short range, with spin. DFT starts from a learned potential's guess (PET-MAD or PET-OMat) where that lies near the starting structure, and from the starting structure too where the guess goes far. A few collinear magnetic orders are tried wherever a moment survives, and the relaxation keeps the starting symmetry unless such an order lowers it. All this is at 0 K, for perfectly ordered crystals, without zero-point energy, spin–orbit coupling, a Hubbard U or long-range dispersion forces. Here r²SCAN relaxes each crystal first and searches its magnetic orders. HSEsol then relaxes it again on a coarser k-mesh, and its energy is corrected to the usual mesh by the change that r²SCAN shows between the two. In HSE06, where we tested it, that leaves an error of about 2 meV per atom in an insulator, and up to 20 in a metal. Where both functionals give a crystal no moments and a gap of over 0.15 eV, and r²SCAN shows that the coarser mesh displaces its structure, that is corrected in the same way.", "caveats": ["HSEsol keeps HSE06's screening length, which HSE06's authors chose partly by its agreement with 13 solids' measured band gaps."]}, "notes": ["HSEsol began from r²SCAN's result, and ran on a coarser k-mesh. Its energy is corrected to the usual mesh by the change that r²SCAN shows between the two, which in a metal leaves it uncertain by 5 to 20 meV per atom."], "values": {"volume_Å3_per_atom": 20.08, "density_g_per_cm3": 12.82, "formation_energy_eV_per_atom": -0.297, "band_gap_eV": 0.0, "magnetic_order": "none"}, "structure": {"cell": {"a": 5.626, "c": 4.395}, "sites": [["Rh", "3f", 0.5, 0, 0], ["Pb", "1a", 0, 0, 0], ["Pb", "2d", "1/3", "2/3", 0.5]], "relaxed_in": "HSEsol", "starting_structure": "a measured one from the Crystallography Open Database", "before_relaxation": {"space_group": "P6/mmm", "cell": {"a": 5.678, "c": 4.428}, "sites": [["Rh", "3f", 0.5, 0, 0], ["Pb", "1a", 0, 0, 0], ["Pb", "2d", "1/3", "2/3", 0.5]]}}, "measured": ["Measured at an unlisted temperature: a = 5.678 Å and c = 4.428 Å (Zeitschrift für Metallkunde 63, 751, 1972; COD 1537877). The relaxed volume is 2.5% smaller."], "notes_on_the_results": {"notes": ["Relaxed RhPb: space group P6/mmm, 6 atoms in the primitive cell, 20.08 Å³ per atom, 12.82 g/cm³", "Neighbours: Rh has 6 Pb (4 at 2.73 and 2 at 2.81 Å) and 4 Rh at 2.81 Å. Pb1 has 6 Rh at 2.81 Å. Pb2 has 6 Rh at 2.73 Å and 3 Pb at 3.25 Å.", "Formation energy: −0.297 eV per atom, from fcc Rh (space group Fm-3m) and fcc Pb (space group Fm-3m).", "Magnetism: no moments. No lower state with moments came from a search in r²SCAN, or from a start with high spins in HSEsol.", "r²SCAN had relaxed the crystal to 20.95 Å³ per atom.", "Band gap (HSEsol): none, so it is a metal."]}, "run_times": {"this_calculation": ["r²SCAN single point, 7 runs (6 atoms): from 6 s (288 k-points, light settings) to 9 s (891 k-points) on 4 vCPUs (AMD EPYC), summing to 54 s.", "r²SCAN relaxation (6 atoms, 441 k-points, 5 steps): 15 s on 4 vCPUs (AMD EPYC).", "r²SCAN relaxation (6 atoms, 891 k-points, 4 steps): 6 s on 16 vCPUs (AMD EPYC).", "HSEsol single point, 3 runs (6 atoms, 150 k-points): from 39 s to 3.5 min (both of those: spin-polarised) on 16 vCPUs, summing to 4.9 min.", "HSEsol relaxation (6 atoms, 150 k-points, 5 steps): 1.7 min on 16 vCPUs (AMD EPYC).", "Together these used 1.9 vCPU-hours."]}}